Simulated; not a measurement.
{"formula": "YCuP2", "space_group": "Fmm2", "property": "orbital make-up of the electronic states", "method": {"name": "r²SCAN, with Löwdin's projections of the states", "program": "our DFT code", "known_error": "In our tests on 61 crystals, our DFT code and VASP agreed within 0.05 eV on a centre and 1 point on a share nine times in ten, but another choice of orbitals often changes a share by 10 to 60% of itself, and typically moves a centre by 0.1 eV, or by 0.3 for an early metal's d and 0.7 for a metal's p."}, "notes": ["Our DFT code projects the states on free atoms' orbitals, made orthogonal by Löwdin's method, and our own script averages over energy, so counts and shares are approximate.", "A shell's centre is the mean energy of the middle 80% of its filled states, over all its element's atoms, and its marks are the means around their 10% and 90% points. Its count includes its share of the bonds, so a formally empty shell has one too.", "Energies are from the Fermi level, and states are counted down to −12 eV, or −17 for Y 4d and P 3p. A shell may have gaps between its marks, so its centre is a mean and needn't be a level. Weight in a distant band can pull a mark far out, and the centre too.", "Densities of states are of both spins, and are converged to about 5%, except beside narrow peaks and in dips. Those at the Fermi level are averaged over about 0.1 eV, so beside a steep edge they take in its tail.", "The rest of the states lies in shells that aren't named, such as most elements' outer s, or in no orbital, as between the atoms. Most metals' empty p shells aren't projected on, so their neighbours' counts and shares take in part of that weight.", "The d shell of Y is wide enough to take in part of the neighbours' states, so its weight in the filled states and at the Fermi level can be too high."], "caution": "The crystal's structure or ground state is in some doubt; see the notes after the results.", "structure": {"cell": {"a": 5.263, "b": 19.558, "c": 5.29}, "sites": [["Y", "8c", 0, 0.1171, 0], ["Cu", "8b", 0.25, 0.25, 0.2493], ["P", "8c", 0, 0.1737, 0.4998], ["P", "8d", 0.2137, 0, 0.2779]], "relaxed_in": "r²SCAN", "starting_structure": "a calculated one from the Alexandria database"}, "values": {"filled_shells": {"Y 4d": {"electrons_per_atom": 2.1, "centre_eV": null, "lower_mark_eV": null, "upper_mark_eV": -0.9}, "Cu 3d": {"electrons_per_atom": 9.7, "centre_eV": -3.38, "lower_mark_eV": -4.8, "upper_mark_eV": -1.7}, "P 3p": {"electrons_per_atom": 3.8, "centre_eV": -3.66, "lower_mark_eV": -6.8, "upper_mark_eV": -1.1}}, "states_at_the_fermi_level_per_eV_per_atom": 0.16, "mean_states_per_eV_per_atom_in_ranges_from_the_fermi_level": {"−1.5 to 0 eV": 0.44, "−0.3 to 0 eV": 0.16, "0 to 0.3 eV": 0.15, "0 to 1.5 eV": 0.18}, "shares_at_the_fermi_level_percent": {"P 3p": 57, "Y 4d": 20, "Cu 3d": 12, "the rest": 11}, "states_at_the_fermi_level_per_eV_per_atom_of_its_element": {"Y 4d": 0.13, "Cu 3d": 0.081, "P 3p": 0.19}}, "ground_state": {"method": "r²SCAN", "program": "our DFT code", "energy_above_hull_meV_per_atom": 28, "magnetic_order": "none"}, "notes_on_the_results": {"notes": ["Part of Y 4d lies far down, among the s bands, which pull its lower mark down to −10.1 eV, and can pull its centre too, which comes out at −3.56 eV, so neither is given as a value.", "Within 1.5 eV of the Fermi level the density of states, per eV and atom and averaged over about 0.1 eV, is highest (0.69) at −1.40 eV. Within 1.5 eV of the Fermi level it is lowest (0.092) at +0.50 eV.", "The remaining notes are on the crystal's structure and ground state.", "Another structure of this formula, one built by analogy in space group Pnma, lies 16 meV per atom below the crystal."]}, "run_times": {"this_property": ["Our DFT code, r²SCAN single point with density of states (8 atoms, 10×10×10 k-mesh, 18×18×18 k-mesh for the density of states): 58 s on 16 vCPUs (AMD EPYC)."]}}